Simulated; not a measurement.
{"formula": "KPuO2(CO3)", "space_group": "P6_3/mmc", "property": "relaxed structure and formation energy", "method": {"name": "r²SCAN+U (U = 1 eV on Pu)", "program": "dft", "known_error": "On 18 oxides and halides of Np and Pu in our tests, each left out of the fit of its elements' energies, it missed measured formation enthalpies by 0.04 eV per atom on average, but, partly against estimated enthalpies, it put some halides 0.05 to 0.27 too low."}, "notes": ["The values with spin–orbit coupling rest on a further run, with no atom moved and the spins started along c. All the others leave it out.", "The hull is built from a list of measured and predicted phases of these elements, in the same method. Most of those were relaxed by a learned potential and then loosely by DFT, which in a few left the potential's cell as it was.", "The energies of the metals with a U, and of O₂, F₂ and Cl₂, each have a shift that is fitted to measured formation enthalpies.", "The density takes Pu's mass number as 244.", "A label such as O1 counts that element's sites, in the structure's order.", "The formation energy is relative to bcc K, Pu's fitted energy, graphite and O₂'s fitted energy.", "Our list of phases has no other structure of this formula, so none was compared.", "The moments on plutonium are the spins alone, without the orbital moment, which opposes the spin and is usually as large or larger. The real moments on plutonium, and their order, may be quite different, or they may vanish.", "Plutonium has no stable isotope, so this crystal is radioactive.", "Its gap is called direct or indirect in the zone of the magnetic cell, which is twice as large as the crystal's primitive cell and folds its bands.", "The formation energy isn't corrected for spin–orbit coupling.", "In our tests on NpO₂ and PuO₂, the gap in r²SCAN+U was 0.9 to 1.4 eV too narrow (against the measured gaps in McCleskey et al., J. Appl. Phys. 113, 013515, 2013).", "With spin–orbit coupling a gap in r²SCAN+U is usually too narrow, so it needn't be nearer the real one than the gap without.", "r²SCAN+U can choose the wrong magnetic order, or give one to a crystal that really has none."], "caution": "Some of these results are doubtful; see the notes after them.", "values": {"formation_energy_eV_per_atom": -2.492, "energy_above_hull_meV_per_atom": 0, "band_gap_eV": 2.91, "gap_is_direct": true, "least_direct_gap_eV": 2.91, "density_g_per_cm3": 5.58, "volume_Å3_per_atom": 13.96, "magnetic_order": "antiferromagnetic", "kind_of_order_is_decided_in_this_method": true, "net_moment_μB_per_formula_unit": 0.0, "band_gap_with_spin_orbit_eV": 2.47, "dimensions_of_bonding": 3, "is_polar": false, "nearest_neighbours_Å": {"C–O": 1.28, "Pu–O": 1.8, "K–O": 2.99}, "neighbours": {"K": "12 O (6 at 2.99 and 6 at 3.02 Å) [KO₁₂ icosahedron]", "Pu": "8 O (2 at 1.80 and 6 at 2.56 Å, the nearest two 180° apart) [distorted PuO₈ hexagonal bipyramid]", "C": "3 O at 1.28 Å", "O1": "1 Pu at 1.80 Å and 3 K at 3.02 Å", "O2": "1 C at 1.28 Å, 2 Pu at 2.56 Å and 2 K at 2.99 Å"}, "shortest_distances_of_other_pairs_Å": {"K–Pu": 3.85}, "lowest_mixture_of_other_formulas": [{"formula": "K4PuO2(CO3)3", "space_group": "C2/c", "share_of_atoms": 0.594, "formation_energy_eV_per_atom": -2.151, "structure_is_from": "OQMD"}, {"formula": "PuO2(CO3)", "space_group": "Imm2", "share_of_atoms": 0.219, "formation_energy_eV_per_atom": -2.234, "structure_is_from": "OQMD"}, {"formula": "PuO2", "space_group": "Fm-3m", "share_of_atoms": 0.188, "formation_energy_eV_per_atom": -3.613, "structure_is_from": "the Materials Project"}], "energy_above_that_mixture_meV_per_atom": -49}, "measured": ["Measured at an unlisted temperature: a = 5.090 Å and c = 9.830 Å (Ellinger and Zachariasen, Journal of Physical Chemistry 58, 405, 1954; COD 1527343). The relaxed volume is 1.3% larger. In the measured cell, the relaxed fractional coordinates put every atom within 0.16 Å of its measured place. One Pu atom's 2 nearest O in the measured crystal lie at a mean of 1.94 Å, and in the relaxed one the same atoms lie at a mean of 1.80 Å. Either the calculation or the measurement may be at fault, since published coordinates are often much less sure than the cell.", "Measured: volume 13.78 Å³/atom (diffraction)."], "structure": {"cell": {"a": 5.097, "c": 9.929}, "sites": [["K", "2a", 0, 0, 0], ["Pu", "2c", "1/3", "2/3", 0.25], ["C", "2d", "1/3", "2/3", 0.75], ["O", "4f", "1/3", "2/3", 0.069], ["O", "6h", 0.8121, 0.6242, 0.25]], "relaxed_in": "r²SCAN+U (U = 1 eV on Pu)", "before_relaxation": {"source": "a measured one from the Crystallography Open Database", "space_group": "P6_3/mmc", "cell": {"a": 5.09, "c": 9.83}, "sites": [["K", "2a", 0, 0, 0], ["Pu", "2c", "1/3", "2/3", 0.25], ["C", "2d", "1/3", "2/3", 0.75], ["O", "4f", "1/3", "2/3", 0.053], ["O", "6h", 0.812, 0.624, 0.25]]}}, "notes_on_the_results": {"notes": ["DFT reaches this structure both by itself and after a learned potential has taken the relaxation's first steps. No distortion of lower symmetry was looked for, except any that an order of spins or orbitals brings, so the crystal may be unstable against one.", "The relaxed crystal is itself among the listed phases, one from the Materials Project, and the Materials Project or the COD lists a sample in its space group.", "Occupations of the f shells' natural orbitals, out of 1 for each spin, with U = 1 eV on Pu: Pu, majority 0.99 × 3, 0.65, 0.27 × 2, 0.06 and minority 0.50, 0.18 × 2, 0.06, 0.01 × 3. These 5f orbitals are found without spin–orbit coupling, which would mix them, so the real states are combinations of them.", "The electrons with a U may settle in several states, and this is the lowest that a search found in this cell."]}, "run_times": {"relaxation_and_ground_state": ["r²SCAN+U single point, 6 runs (spin-polarised): from 3 s (32 atoms, 12 k-points, light settings) to 5 s (16 atoms, 75 k-points) on one H100 GPU, summing to 23 s.", "r²SCAN+U single point, 8 runs (spin-polarised): from 7 s (16 atoms, 75 k-points) to 48 s (32 atoms, 128 k-points) on 16 vCPUs, summing to 2.4 min.", "r²SCAN+U single point, 6 runs (16 atoms, light settings): from 7 s (75 k-points) to 23 s (144 k-points, spin-polarised) on 4 vCPUs (AMD EPYC), summing to 1.7 min.", "r²SCAN+U search for the lowest filling of the orbitals, 2 runs (16 atoms, 18 k-points, spin-polarised, light settings): 8 to 82 s each on 4 vCPUs (Intel Xeon 6975P-C).", "r²SCAN+U search for the lowest filling of the orbitals (32 atoms, 8 k-points, spin-polarised, light settings): 3 s on one H100 GPU.", "r²SCAN+U relaxation, 2 runs (16 atoms, spin-polarised): 88 s (32 k-points, 6 steps) and 99 s (75 k-points, 7 steps) on 4 vCPUs (Intel Xeon).", "r²SCAN+U single point with band energies, 2 runs (32 atoms, 128 k-points, spin-polarised): 59 s (bands at 35 k-points) and 65 s (bands at 8 k-points) on 16 vCPUs (Intel Xeon).", "r²SCAN+U single point with band energies (32 atoms, 16 k-points, bands at 10 k-points, spin-polarised): 5 s on one H100 GPU.", "r²SCAN+U+SOC single point with band energies, 2 runs (32 atoms, 16 k-points): 1.8 min (bands at 10 k-points) and 30 min (with a search for the band edges over many further k-points) on 16 vCPUs.", "Together these used 10 vCPU-hours and 31 s of an H100."]}}